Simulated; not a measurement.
{"formula": "Mn4FeCo3", "space_group": "Immm", "property": "electric field gradients and quadrupole couplings", "method": {"name": "r²SCAN", "program": "dft", "known_error": "In our tests on 74 crystals, none a known magnet or with a U, 83 quadrupole couplings lay typically 10% from the measured ones, but small ones can be far off, and in four salts with nearly degenerate d orbitals Fe's Mössbauer splittings were mostly 1.6 to 3 times too large."}, "notes": ["The gradients are for atoms at rest. Vzz is the tensor's principal value of largest size. A coupling is the size of eQVzz/h, for the isotope's tabulated quadrupole moment Q (Stone, IAEA, INDC(NDS)-0833, 2021). A site's number counts its element's sites in the structure's order.", "The gradients are those of the magnetic state, whose order, uneven filling of the orbitals or slight distortion can give a site a gradient or an asymmetry that the structure's symmetry forbids. Where it makes a site's atoms differ, the largest is given. An NQR line leaves out the hyperfine field of that order, which would split it.", "The remaining notes are on the crystal's structure and ground state.", "r²SCAN puts the magnetic metals Cr, Fe and Co too low in energy beside many of their compounds, so one that has been made can seem unstable, most of all where that element is among its competing phases.", "r²SCAN can give a metal moments that are too large, or that the real one lacks, and can choose the wrong order.", "r²SCAN's large moments on Mn made several metals' volumes over 5% too large in our tests."], "caution": "Some of these results are doubtful; see the notes after them.", "structure": {"cell": {"a": 2.934, "b": 4.081, "c": 16.163}, "sites": [["Mn", "4i", 0, 0, 0.2507], ["Mn", "4j", 0.5, 0, 0.3781], ["Fe", "2a", 0, 0, 0], ["Co", "2c", 0.5, 0.5, 0], ["Co", "4j", 0.5, 0, 0.1234]], "relaxed_in": "r²SCAN", "starting_structure": "a calculated one from the Alexandria database"}, "values": {"sites": {"Mn1": {"Vzz_1e21_V_per_m2": -0.75, "asymmetry": 0.68, "isotope": "55Mn", "quadrupole_coupling_size_MHz": 5.96, "highest_NQR_line_MHz": 1.66}, "Mn2": {"Vzz_1e21_V_per_m2": 1.63, "asymmetry": 0.88, "isotope": "55Mn", "quadrupole_coupling_size_MHz": 13.0, "highest_NQR_line_MHz": 3.51}, "Fe": {"Vzz_1e21_V_per_m2": 0.54, "asymmetry": 0.21}, "Co1": {"Vzz_1e21_V_per_m2": -1.68, "asymmetry": 0.25, "Vzz_axis": "along c", "isotope": "59Co", "quadrupole_coupling_size_MHz": 17.0, "highest_NQR_line_MHz": 3.63}, "Co2": {"Vzz_1e21_V_per_m2": 1.53, "asymmetry": 0.62, "Vzz_axis": "along c", "isotope": "59Co", "quadrupole_coupling_size_MHz": 15.6, "highest_NQR_line_MHz": 3.2}}}, "ground_state": {"method": "r²SCAN", "program": "dft", "energy_above_hull_meV_per_atom": 58, "magnetic_order": "antiferromagnetic"}, "notes_on_the_results": {"notes": ["By Löwdin's projections, Co1's d orbitals hold 7.83 electrons, and dxy + dx²−y² − (dxz + dyz)/2 − dz² is −0.08, with z along the axis of Vzz; Co2's d orbitals hold 7.84 electrons, and dxy + dx²−y² − (dxz + dyz)/2 − dz² is +0.04, with z along the axis of Vzz. These counts move charge from anions to cations, so they compare only between sites with like neighbours, and to about 0.03 electron. A positive imbalance makes Vzz more positive, but uneven p orbitals, which aren't counted, often outweigh it.", "At Mn1, Mn2 and Fe, a coarser mesh of k-points may change the gradient by up to a quarter, or by 0.04 × 10²¹ V/m² where it is small.", "Where the asymmetry is near 1, Vzz's sign and axis say little.", "The remaining notes are on the crystal's structure and ground state.", "The crystal's relaxation began in space group C2/m with 8 atoms in the primitive cell, and ended within 0.03 Å of the higher symmetry of space group Immm."]}, "run_times": {"this_property": ["r²SCAN single point with electric field gradients, 2 runs (16 atoms, spin-polarised): 77 s (432 k-points) and 2.1 min (960 k-points) on 16 vCPUs (AMD EPYC).", "r²SCAN single point (16 atoms, 432 k-points, spin-polarised): 80 s on 16 vCPUs (AMD EPYC).", "Together these used 76 vCPU-minutes."]}}